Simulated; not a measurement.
{"formula": "Ba2S3", "space_group": "Cm", "property": "spin–orbit splittings at the band edges", "method": {"name": "r²SCAN with spin–orbit coupling", "program": "dft", "known_error": "In our tests on 11 semiconductors with no atom heavier than tellurium, r²SCAN's split-off energies were typically 5% under the measured ones (in Carrier and Wei, arXiv:cond-mat/0403409), while its gaps are usually too narrow, and its spin splittings have had only one test against measurement (Sakano et al., arXiv:1205.3005)."}, "notes": ["The bands, and so the gap, were made self-consistent with spin–orbit coupling, with no atom moved.", "Coordinates of k are in the reciprocal axes of the conventional cell.", "The remaining notes are on the crystal's structure and ground state.", "The gap in r²SCAN+rVV10 is typically 20 to 30% too narrow, by our tests."], "caution": "The crystal's structure or ground state is in some doubt; see the notes after the results.", "structure": {"cell": {"a": 8.028, "b": 6.013, "c": 6.46, "beta": 98.42}, "sites": [["Ba", "2a", 0, 0, 0], ["Ba", "2a", 0.3862, 0, 0.475], ["S", "2a", 0.0028, 0, 0.5165], ["S", "2a", 0.3953, 0, 0.9637], ["S", "2a", 0.6362, 0, 0.1497]], "relaxed_in": "r²SCAN+rVV10", "starting_structure": "a calculated one from the Alexandria database"}, "values": {"r²SCAN_gap_without_the_coupling_eV": 2.22, "r²SCAN_gap_with_the_coupling_eV": 2.21, "valence_top_at": "zone-boundary point k = (1, 0, −0.5)", "conduction_bottom_at": "near k = (0.42, 0, 0.06)", "valence_spin_splitting_meV": 0, "valence_spin_splitting_coefficient_α_eV_Å": 0.05, "conduction_spin_splitting_meV": 12}, "ground_state": {"method": "r²SCAN+rVV10", "program": "dft", "energy_above_hull_meV_per_atom": 86, "magnetic_order": "none"}, "notes_on_the_results": {"notes": ["Without the coupling, neither edge is a threefold level that lies clear of the other bands, so no split-off energy is given.", "Spins at the valence edge: the band's two branches lie within 1 meV of each other. Near the zone-boundary point k = (1, 0, −0.5) they part by 2αk, with a linear coefficient α of 0.05 eV Å along [0 1 0] and next to nothing across it. The spins keep mostly to one axis, roughly along [3 0 −2]. Their component along it makes up 100% of their squared length, with each direction of k weighted by its splitting squared. Rashba's pattern makes up 54% of the spins' squared length, with the same weights.", "Spins at the conduction edge: the band's two branches lie 12 meV apart, with their spins along [0 1 0]. The edge is a valley away from the k-points at which time reversal makes them meet, so it has no linear coefficient.", "The remaining notes are on the crystal's structure and ground state.", "Another structure of this formula, one from the Materials Project in space group I4_1md, lies 46 meV per atom below the crystal."]}, "run_times": {"this_property": ["r²SCAN single point, 2 runs (5 atoms): 5 s (60 k-points) and 8 s (240 k-points) on 4 vCPUs (AMD EPYC).", "r²SCAN single point with band energies, 3 runs (5 atoms, 60 k-points): from 6 s (bands at 11 k-points) to 12 s (bands at 114 k-points) on 4 vCPUs (AMD EPYC), summing to 27 s.", "r²SCAN+SOC single point with band energies (5 atoms, 60 k-points, with a search for the band edges over many further k-points): 16 s on 16 vCPUs (AMD EPYC).", "Together these used 6.9 vCPU-minutes."]}}